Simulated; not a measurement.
{"formula": "Sr3AgSn2", "space_group": "Pnma", "property": "orbital make-up of the electronic states", "method": {"name": "r²SCAN, with Löwdin's projections of the states", "program": "our DFT code", "known_error": "In our tests on 61 crystals, our DFT code and VASP agreed within 0.05 eV on a centre and 1 point on a share nine times in ten, but another choice of orbitals often changes a share by 10 to 60% of itself, and typically moves a centre by 0.1 eV, or by 0.3 for an early metal's d and 0.7 for a metal's p."}, "notes": ["Our DFT code projects the states on free atoms' orbitals, made orthogonal by Löwdin's method, and our own script averages over energy, so counts and shares are approximate.", "A shell's centre is the mean energy of the middle 80% of its filled states, over all its element's atoms, and its marks are the means around their 10% and 90% points. Its count includes its share of the bonds, so a formally empty shell has one too.", "Energies are from the Fermi level, and states are counted down to −12 eV, or −17 for Sn 5s and Sn 5p. A shell may have gaps between its marks, so its centre is a mean and needn't be a level. Weight in a distant band can pull a mark far out, and the centre too.", "Densities of states are of both spins, and are converged to about 5%, except beside narrow peaks and in dips. Those at the Fermi level are averaged over about 0.1 eV, so beside a steep edge they take in its tail.", "The rest of the states lies in shells that aren't named, such as most elements' outer s, or in no orbital, as between the atoms. Most metals' empty p shells aren't projected on, so their neighbours' counts and shares take in part of that weight.", "The empty d shell of Sr is projected on for the shares, and not for the counts.", "The d shell of Sr is wide enough to take in part of the neighbours' states, so its weight at the Fermi level can be too high.", "These states are calculated without spin–orbit coupling, which would split Sn 5p."], "values": {"filled_shells": {"Ag 4d": {"electrons_per_atom": 9.9, "centre_eV": -4.75, "lower_mark_eV": -5.1, "upper_mark_eV": -4.5}, "Sn 5s": {"electrons_per_atom": 1.7, "centre_eV": -6.71, "lower_mark_eV": -7.3, "upper_mark_eV": -3.6}, "Sn 5p": {"electrons_per_atom": 4.0, "centre_eV": -1.05, "lower_mark_eV": -2.9, "upper_mark_eV": -0.2}}, "states_at_the_fermi_level_per_eV_per_atom": 0.76, "mean_states_per_eV_per_atom_in_ranges_from_the_fermi_level": {"−1.5 to 0 eV": 0.81, "−0.3 to 0 eV": 1.04, "0 to 0.3 eV": 0.33, "0 to 1.5 eV": 0.4}, "shares_at_the_fermi_level_percent": {"Sn 5p": 63, "Sr 4d": 29, "Ag 4d": 2, "the rest": 5}, "states_at_the_fermi_level_per_eV_per_atom_of_its_element": {"Sr 4d": 0.44, "Ag 4d": 0.11, "Sn 5s": 0.011, "Sn 5p": 1.44}}, "structure": {"cell": {"a": 13.33, "b": 4.704, "c": 13.171}, "sites": [["Sr", "4c", 0.0511, 0.25, 0.1239], ["Sr", "4c", 0.2148, 0.25, 0.8009], ["Sr", "4c", 0.3816, 0.25, 0.055], ["Ag", "4c", 0.1275, 0.25, 0.3728], ["Sn", "4c", 0.3047, 0.25, 0.494], ["Sn", "4c", 0.4789, 0.25, 0.812]], "relaxed_in": "r²SCAN", "starting_structure": "a calculated one from the Alexandria database"}, "ground_state": {"method": "r²SCAN", "program": "our DFT code", "energy_above_hull_meV_per_atom": 37, "magnetic_order": "none"}, "notes_on_the_results": {"notes": ["Within 1.5 eV of the Fermi level the density of states, per eV and atom and averaged over about 0.1 eV, is highest (1.04) at −0.10 eV. It stays above half of that from −1.48 to +0.08 eV. Within 1.5 eV of the Fermi level it is lowest (0.14) at +0.30 eV."]}, "run_times": {"this_property": ["Our DFT code, r²SCAN single point with density of states, 2 runs (24 atoms, 72 k-points, 350-point k-mesh for the density of states): 63 to 70 s each on 16 vCPUs (AMD EPYC).", "Of these, the runs added for the analysis of the shells (methods run: r²SCAN) used 17 vCPU-minutes.", "Of these, the runs added for the analysis of the Fermi level (methods run: r²SCAN) used 19 vCPU-minutes.", "A calculation may also rest on runs that weren't added for it."]}}